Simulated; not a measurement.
{"formula": "Bi2IrO6", "space_group": "Pc", "property": "vacancy", "of": {"defect": "Bi vacancy", "charge": 0}, "method": {"name": "r²SCAN supercell, relaxed in a fixed cell", "program": "dft", "known_error": "In 25 pure metals the vacancy's energy was 0.3 eV from the measured one on average and up to 1.1 eV off; no alloy or metallic compound was checked, and of magnetic compounds only two oxides, whose O vacancies were 0.3 and 0.9 eV too high."}, "notes": ["An element's sites are numbered in the order in which the structure lists them.", "The values leave out spin–orbit coupling.", "The remaining notes are on the crystal's structure and ground state.", "Without a U, r²SCAN can turn an insulating oxide or halide with moments into a metal.", "The magnetic orders were compared without spin–orbit coupling, which is strong on Ir, and can change which is lowest.", "r²SCAN can give a metal moments that are too large, or that the real one lacks, and can choose the wrong order."], "caution": "Some of these results are doubtful; see the notes after them.", "structure": {"cell": {"a": 8.783, "b": 5.273, "c": 5.273, "beta": 106.88}, "sites": [["Bi", "2a", 0, 0.2373, 0], ["Bi", "2a", 0.3157, 0.2637, 0.6532], ["Ir", "2a", 0.6539, 0.2494, 0.2643], ["O", "2a", 0.1525, 0.0076, 0.8086], ["O", "2a", 0.159, 0.4916, 0.3129], ["O", "2a", 0.4325, 0.3274, 0.1432], ["O", "2a", 0.6019, 0.0486, 0.5361], ["O", "2a", 0.6997, 0.4483, 0.9863], ["O", "2a", 0.874, 0.1717, 0.3788]], "relaxed_in": "r²SCAN", "starting_structure": "a guess, made by putting other elements into another crystal's structure, and relaxing or resizing it with learned potentials"}, "values": {"formation_energy_with_its_atom_put_in_its_element_eV": null, "element_as": null, "change_of_net_moment_muB": null}, "ground_state": {"method": "r²SCAN", "program": "dft", "energy_above_hull_meV_per_atom": 16, "magnetic_order": "antiferromagnetic"}, "notes_on_the_results": {"notes": ["Those differ slightly, which adds to the error of any difference between the runs, and can by itself fail a check.", "Its energy isn't settled. Of the 32 atoms over 5.2 Å away, it moves 10 by more than the 0.5 Å that is allowed. The largest such move is O's 1.19 Å, so the supercell may be too small for it, or the crystal unstable. In a supercell of 72 atoms that repeats every 10.3 Å, the calculation gave 5.16 eV for the vacancy on Bi2, against rhombohedral Bi (space group R-3m). Relaxed again without the vacancy, the supercell stays 0.13 eV above the undistorted crystal, so the vacancy is set against the undistorted one, with only 0.05 eV taken off for that. The cell's net moment changed by 2.86 μB. A lone vacancy's energy in this crystal may be very different, so nothing here counts as a value. A learned potential (PET-OMat) gave DFT its first guess.", "The remaining notes are on the crystal's structure and ground state.", "Learned potentials relaxed some other structures of this formula and put them higher, and DFT didn't calculate them, so one may still be lower.", "Spin–orbit coupling takes the ground state's density of states at the Fermi level from 0.07 to 0.17 per eV per atom."]}, "run_times": {"this_property": ["The learned potential PET-OMat, relaxations of a supercell with a vacancy (71 atoms, 2 defect positions): 4.0 min on 16 vCPUs (AMD EPYC).", "r²SCAN relaxation in a fixed cell, with its SCF unconverged, 3 runs (71 atoms, 24 k-points, spin-polarised): from 28 min to 94 min (5 steps) on 16 vCPUs (Intel Xeon), summing to 2.5 h.", "r²SCAN relaxation in a fixed cell, 3 runs (71 atoms, 24 k-points, spin-polarised): from 68 min (8 steps) to 3.3 h (14 steps) on 32 vCPUs, summing to 6.7 h.", "r²SCAN relaxation in a fixed cell (71 atoms, 24 k-points, spin-polarised, 11 steps): 46 min on 16 vCPUs (Intel Xeon).", "r²SCAN relaxation in a fixed cell, 3 runs (24 k-points, spin-polarised): from 7.4 min (72 atoms, 9 steps) to 30 min (71 atoms, 34 steps) on 16 vCPUs, summing to 47 min.", "r²SCAN single point, 6 runs (spin-polarised): from 15 s (18 atoms, 96 k-points) to 17 min (71 atoms, 168 k-points) on 16 vCPUs, summing to 38 min.", "Together these used 289 vCPU-hours.", "Its runs, timed or not, include those on the perfect crystal, but not any shared ones behind its element's energy."]}}